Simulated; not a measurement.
{"formula": "Ba4Y2Cu5FeO14", "space_group": "Cmmm", "property": "magnetic ground state among collinear orders", "method": {"name": "r²SCAN+U (U = 2.5 eV on Fe)", "program": "dft", "known_error": "On oxides and halides with a U in our tests, it told rightly whether a magnet has a net moment or is an antiferromagnet in 158 of 184, missed measured ordered moments by 0.3 μB on average, and gave an order to 10 of 11 that really have none. Its competing phases and elements may have used any of our builds. Put on one zero, their energies agreed within 0.13 meV per atom in nine of ten, but about one magnetic run in fifty ended in another state."}, "notes": ["The moments are spins alone, and a site's is that within a sphere whose radius is about 0.4 of its atom's shortest bond.", "A label such as Cu1 counts that element's sites, in the structure's order.", "r²SCAN binds monovalent Cu in oxides too weakly against divalent Cu and the metal, by about 0.1 eV for each Cu atom in our test against measurement. So it makes Cu₂O unstable against CuO and Cu, though the real one is stable."], "caution": "Some of these results are doubtful; see the notes after them.", "structure": {"cell": {"a": 7.716, "b": 23.421, "c": 3.833}, "sites": [["Ba", "8p", 0.2488, 0.4072, 0], ["Y", "4e", 0.25, 0.25, 0], ["Cu", "2c", 0.5, 0, 0.5], ["Cu", "4j", 0, 0.1798, 0.5], ["Cu", "4j", 0, 0.3217, 0.5], ["Fe", "2d", 0, 0, 0.5], ["O", "4h", 0.2497, 0, 0.5], ["O", "4i", 0, 0.1892, 0], ["O", "4i", 0, 0.3112, 0], ["O", "4j", 0, 0.078, 0.5], ["O", "4j", 0, 0.4207, 0.5], ["O", "8q", 0.2489, 0.1892, 0.5]], "relaxed_in": "r²SCAN+U (U = 2.5 eV on Fe)", "starting_structure": "a calculated one from the Alexandria database"}, "values": {"magnetic_order": "antiferromagnetic", "kind_of_order_is_decided_in_this_method": true, "net_moment_μB_per_formula_unit": 0.0, "site_moments_μB": {"Cu1": [0.15, -0.15], "Cu2": [0.43, -0.43], "Cu3": [0.46, -0.46], "Fe": [2.69, -2.69], "O4": [0.04, -0.04]}, "list_of_orders": [{"order": "the ground state's order (spins opposed in all of the Fe–Fe pairs at 3.82 Å and none at 12.34 Å)", "energy_meV_per_magnetic_atom": -131}, {"order": "spins opposed in all of the Fe–Fe pairs at 3.82 Å and all at 12.34 Å", "energy_meV_per_magnetic_atom": -117}, {"order": "spins opposed in all of the Fe–Fe pairs at 3.82 Å and all at 12.34 Å (0.2 μB on only 1/5 of the Cu)", "energy_meV_per_magnetic_atom": -3.9}, {"order": "parallel spins (0.2 μB on only 1/5 of the Cu)", "energy_meV_per_magnetic_atom": 0}]}, "ground_state": {"method": "r²SCAN+U", "program": "dft", "energy_above_hull_meV_per_atom": 31}, "notes_on_the_results": {"notes": ["By their coarse meshes of k-points, the list's energies can be several meV off.", "Spins are opposed in all of the Fe–Fe pairs at 3.83 Å. The spins form alternating (001) layers, 3.8 Å apart. The pairs that O bridges at over 140° are Cu–O–Cu at 3.83 Å (165 to 167°) and 3.86 Å (166°), all opposed; and Cu–O–Fe at 4.21 Å (180°), all opposed.", "This is the lowest state found from 51 collinear starts. The list's distances and energies, per Fe, are from rougher runs with fewer k-points, on the structure relaxed from parallel spins. With the two compared states relaxed and with the full k-points, this state lies 159 meV per Fe below parallel spins. The list leaves out further states, from −119 up.", "The electrons with a U may settle in several states, and this is the lowest that a search found in this cell.", "The crystal comes out as a metal with its U, which suits insulators: a U favours moments, and an order of charges or orbitals that would open a gap can be missed."]}}